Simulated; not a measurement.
{"formula": "CsTl3Cl4", "space_group": "Cmmm", "property": "spin–orbit splittings at the band edges", "method": {"name": "r²SCAN with spin–orbit coupling", "program": "dft", "known_error": "In our tests on 11 semiconductors with no atom heavier than tellurium, r²SCAN's split-off energies were typically 5% under the measured ones (in Carrier and Wei, arXiv:cond-mat/0403409), while its gaps are usually too narrow, and its spin splittings have had only one test against measurement (Sakano et al., arXiv:1205.3005)."}, "notes": ["The bands, and so the gap, were made self-consistent with spin–orbit coupling, with no atom moved.", "The crystal has an inversion, which with time reversal keeps every level twofold, so no band's spins are split.", "The remaining notes are on the crystal's structure and ground state.", "Without spin–orbit coupling, the gap in r²SCAN+rVV10 of a halide of Tl or Pb is typically about 10% too narrow.", "With spin–orbit coupling a gap in r²SCAN+rVV10 is usually too narrow, so it needn't be nearer the real one than the gap without."], "values": {"r²SCAN_gap_without_the_coupling_eV": 3.18, "r²SCAN_gap_with_the_coupling_eV": 2.84, "valence_top_at": "Γ", "conduction_bottom_at": "Γ", "valence_spin_splitting_meV": 0, "valence_spin_splitting_coefficient_α_eV_Å": 0, "conduction_spin_splitting_meV": 0, "conduction_spin_splitting_coefficient_α_eV_Å": 0}, "structure": {"cell": {"a": 9.188, "b": 13.001, "c": 4.603}, "sites": [["Cs", "2a", 0, 0, 0], ["Tl", "2b", 0.5, 0, 0], ["Tl", "4f", 0.25, 0.25, 0.5], ["Cl", "4h", 0.2645, 0, 0.5], ["Cl", "4i", 0, 0.2567, 0]], "relaxed_in": "r²SCAN+rVV10", "starting_structure": "a calculated one from the Alexandria database"}, "ground_state": {"method": "r²SCAN+rVV10", "program": "dft", "energy_above_hull_meV_per_atom": 51, "magnetic_order": "none"}, "notes_on_the_results": {"notes": ["Without the coupling, neither edge is a threefold level that lies clear of the other bands, so no split-off energy is given."]}, "run_times": {"this_property": ["r²SCAN single point, 2 runs (8 atoms): 8 s (32 k-points) and 17 s (128 k-points) on 4 vCPUs (Intel Xeon).", "r²SCAN single point with band energies, 3 runs (8 atoms, 32 k-points): from 8 s (bands at 7 k-points) to 15 s (bands at 63 k-points) on 4 vCPUs (Intel Xeon), summing to 37 s.", "r²SCAN+SOC single point with band energies (8 atoms, 32 k-points, with a search for the band edges over many further k-points): 12 s on 16 vCPUs (Intel Xeon).", "Together these used 7.3 vCPU-minutes."]}}